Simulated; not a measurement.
{"formula": "AgNbO3", "space_group": "Pbcm", "property": "an insulator's quasiparticle gap, as photoemission measures it", "method": {"name": "a repeat of G₀W₀, starting from the crystal as relaxed in r²SCAN", "program": "VASP 6.6.1", "settings": {"start": "r²SCAN"}, "as_run": ["G₀W₀ was repeated only on a coarser k-mesh and with the smaller bases, with no estimate of the repeat's own error. The corrections for finer meshes and for the largest basis are our DFT code's in both results, and are unchecked."], "by_quantity": ["band gap, least direct gap: G₀W₀ from r²SCAN"], "the_first_calculation_in_general": "One step of many-body perturbation theory corrects a starting functional's band edges for screened exchange and correlation. Excitons, phonons and spin–orbit coupling, which usually lower absorption edges, are left out. Started from r²SCAN it averaged 0.1 eV above 24 simple solids' measured gaps, and started from HSE06 0.3, scattering by 0.2. From r²SCAN, shallow filled d levels left gaps too narrow, by 1.4 eV in CuCl and 0.5 in ZnO, probably partly because our basis is incomplete. Our DFT code calculates the quasiparticle levels. Our own scripts extrapolate them in plane waves and k-points, interpolate the corrections onto the crystal's denser bands, and for heavy atoms may estimate spin–orbit coupling from its effect in r²SCAN."}, "caution": "Some of these results are doubtful; see the notes after them.", "values": {"band_gap_by_G₀W₀_from_r²SCAN_in_eV": 3.32, "least_direct_gap_by_G₀W₀_from_r²SCAN_in_eV": 3.42, "excess_of_the_least_direct_gap_over_the_band_gap_by_G₀W₀_from_r²SCAN_in_eV": 0.09}, "structure": {"cell": {"a": 5.575, "b": 5.639, "c": 15.579}, "sites": [["Ag", "4c", 0.2414, 0.25, 0], ["Ag", "4d", 0.2377, 0.2201, 0.25], ["Nb", "8e", 0.2565, 0.7182, 0.125], ["O", "4c", 0.8088, 0.25, 0], ["O", "4d", 0.3052, 0.7714, 0.25], ["O", "8e", 0.0415, 0.034, 0.6398], ["O", "8e", 0.461, 0.0413, 0.1102]], "relaxed_in": "r²SCAN", "starting_structure": "a measured one from the Crystallography Open Database"}, "notes_on_the_results": {"notes": ["VASP repeated G₀W₀ from r²SCAN on the ground state's structure, with its own PAW files, on 2 k-points. A band edge lies off that mesh, so the two codes are taken to differ there as they do on it. VASP also repeated the runs that extrapolate the basis, up to a cutoff of 165 eV in the screening, on a coarse mesh. The corrections for finer meshes and higher cutoffs are our DFT code's.", "Band gap by G₀W₀: 3.32 eV with VASP's runs in place of those of our DFT code, against 3.30 from our DFT code alone. The least direct gap is 3.42 eV, against 3.38.", "G₀W₀ was repeated only on a coarser k-mesh and with the smaller bases, with no estimate of the repeat's own error. The corrections for finer meshes and for the largest basis are our DFT code's in both results, and are unchecked."]}, "run_times": {"this_calculation": ["VASP, G₀W₀@r²SCAN quasiparticle energies with their ground state, 2 runs (40 atoms, 2 k-points): 28 min (1,312 bands, 100 eV screening cutoff) and 29 min (1,392 bands, 105 eV screening cutoff) on 16 vCPUs (AMD EPYC).", "VASP, G₀W₀@r²SCAN quasiparticle energies with their ground state (40 atoms, 2 k-points, 2,580 bands, 165 eV screening cutoff): 45 min on 60 vCPUs (AMD EPYC).", "Together these used 60 vCPU-hours."]}}